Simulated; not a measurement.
{"step": "MoHCp2* → MoH(Cp)* + (Cp)*", "abbreviations": {"Cp": "cyclopentadienyl, C5H5"}, "face": "tetragonal MoSi₂(110)", "about": "Part of a network of reactions for the thermal atomic layer deposition of MoSi2 on itself. The slab was cut from the crystal at rev-vdW-DF2's lattice (a = 3.215, c = 7.867 Å), and is 6.8 Å thick, with its lowest 50% of atoms held and Mo and Si outermost. In rev-vdW-DF2 its surface energy is 8% above that of the lowest face that was tried, (112), at chemical potentials midway between those of the film's equilibria with its two neighbouring solids. In rev-vdW-DF2's tests of this slab with Cl, CO and an adatom, a finer k-mesh than the energies' moved an energy of adsorption by up to 0.005 eV (0.2%), a wider cell (where the site was the same) by 0.007 eV (0.3%), and more held layers by 0.04 eV (2.1%), where the percentages are of those energies' mean size. The film is taken to be this form of the crystal, though it may grow in another, or be amorphous.", "method": "Plane-wave PAW DFT in our DFT code. rev-vdW-DF2 made the structures and vibrations, from starts that learned potentials proposed, and r²SCAN+rVV10, optB88-vdW and RPBE are single points on those structures. optB88-vdW is close kin to rev-vdW-DF2, so their agreement shows little, and RPBE has no dispersion, so it binds large fragments too weakly. A star marks what is adsorbed. Each fragment is alone in its cell on a clean face, where a film that grows is crowded and rough. Energies are electronic, with no zero-point energy unless they say so. The slab is Mo36Si72, with its lowest 54 atoms held, in a cell of 1.61 nm² by 25 Å, with a dipole correction. Its k-mesh is 2×2 shifted for structures and 3×3 shifted for energies, which are extrapolated from a Gaussian smearing of 0.2 eV. Each energy had a search for lower electronic states. rev-vdW-DF2's also tested for a magnet, and the other methods have spin only where it found one. Wavenumbers are with the slab held still, so by the reduced mass the stretch of a bond to one of its atoms is too low, by up to about half where that atom is much the lighter. Reactants and products are each at their lowest found, and apart, from runs that aren't among those timed here. Atoms count as bonded within 1.22 times the sum of their covalent radii plus 0.1 Å, and hollows of different stacking aren't told apart.", "search": "The learned potential PET-MAD began 32 scans, and refined the lowest, which it also tried at 24 other places. Another learned potential climbed from 32 copies of the lowest tops. DFT tried 4 of the lowest paths, and a lower one may exist. Moves between sites and conformers are taken to be faster than the step. One calculator jumped between all these structures, which is the likely cause of any warning on its trajectory's energy.", "known_errors": ["Against 15 barriers of small molecules on Ru, Rh, Ir and NiAl, derived from measurements (three are those of functionals that match molecular beams, one of them RPBE), the mean absolute error was 0.41 eV (46% of the mean size) in rev-vdW-DF2, 0.50 (55%) in r²SCAN+rVV10, 0.35 (39%) in optB88-vdW and 0.16 (18%) in RPBE. On average rev-vdW-DF2 put the 7 from the gas 0.56 eV (77%) too low, the 5 splittings on the surface 0.29 eV (31%) too low and the 3 recombinations 0.28 eV (22%) too high. In rev-vdW-DF2, 29 differences between them of over 0.2 eV (0.87 on average) were 58% off, and 86% had the right sign. So rev-vdW-DF2 missed our pass mark (0.2 eV and 25%, with differences under 50% off and 85% right in sign). RPBE met it. Trends between faces are barely tested. No measured case had a halogen, a precursor or a large ligand, or was on Mo or a silicide.", "In all 26 whole reactions that were checked against tabulated enthalpies (of metal halides, carbonyls and RuO₄), all four methods put the way from the gaseous precursor to the film too far uphill, by a mean 1.6 to 1.9 eV a molecule (47% to 57% of the mean size). Their spread doesn't show this error, and how it's shared among the steps is unknown.", "A random 162 steps were searched again on PET-MAD alone, about three times as hard and from another seed. In rev-vdW-DF2 its top was over 0.1 eV lower (about 14% of a typical barrier) in 24, and that much higher in 11. Only 10 of the lower ones were converged saddles that lead to the products, and those were at most 0.5 eV lower.", "As a test of the program alone, VASP made r²SCAN+rVV10 single points on the same structures for 1099 steps of smaller fragments without spin. Its barriers differed from our DFT code's by a mean 0.004 eV (0.6% of their mean size), and by at most 0.03."], "outcome": "The top is a saddle that was converged on DFT's forces, with a negative curvature along its mode. DFT relaxations from its two sides gave the structures before and after it. Those could stop at 0.05 eV/Å, so either may be a shelf and no true minimum.", "top_above_the_reactants_eV": {"rev-vdW-DF2": 0.48, "r²SCAN+rVV10": 0.5, "optB88-vdW": 0.46, "RPBE": 0.46, "range": "0.04 eV, 8% of their mean size (0.04 eV without RPBE)"}, "reaction_energy_eV": {"rev-vdW-DF2": -0.74, "r²SCAN+rVV10": -0.86, "optB88-vdW": -0.63, "RPBE": -0.6, "range": "0.26 eV, 37% of their mean size (0.23 eV without RPBE)", "signs": "agree"}, "rates": {"about": "By transition-state theory, at kT/h over the highest in free energy of the top and the two sides, with no tunnelling, diffusion or count of equivalent paths. Where two fragments meet, a constant is per site, and is to be multiplied by both coverages. The adsorbate's atoms vibrate harmonically on a rigid slab, with imaginary modes and those under 50 cm⁻¹ raised to that, which understates the entropy of what is loosely bound.", "°C": [200, 300, 400], "forward": {"rev-vdW-DF2_zero_point_change_to_the_top_eV": -0.01, "rev-vdW-DF2_prefactor_over_the_top_at_300_°C_per_s": "7.8e+12", "log10_rate_constant_per_s": {"rev-vdW-DF2": [7.9, 8.8, 9.5], "r²SCAN+rVV10": [7.6, 8.6, 9.3], "optB88-vdW": [8.1, 8.9, 9.6], "RPBE": [8.1, 8.9, 9.6], "range": [0.5, 0.3, 0.3], "range_without_RPBE": [0.5, 0.3, 0.3]}}, "backward": {"rev-vdW-DF2_zero_point_change_to_the_top_eV": -0.01, "rev-vdW-DF2_prefactor_over_the_top_at_300_°C_per_s": "1.6e+14", "log10_rate_constant_per_s": {"rev-vdW-DF2": [1.3, 3.6, 5.3], "r²SCAN+rVV10": [-0.3, 2.3, 4.1], "optB88-vdW": [2.6, 4.7, 6.2], "RPBE": [2.9, 5.0, 6.4], "range": [3.2, 2.7, 2.3], "range_without_RPBE": [2.9, 2.4, 2.1]}}}, "in_rev-vdW-DF2": {"apart": {"MoHCp2*": "Mo to 1 Mo and 2 Si; C to 1 Mo (×2); H to 1 Mo", "MoH(Cp)*": "Mo to 2 Mo and 2 Si; C to 1 Mo; H to 1 Mo (×2)", "(Cp)*": "C to 1 Mo (×3); C to 1 Si (×2)"}, "along_the_path": {"before": {"eV_against_the_top_on_the_structures_mesh": -0.44, "parting_Mo1–C2_Å": 2.31, "bonded": "Mo to 2 Mo and 2 Si; C to 1 Mo (×2); H to 1 Mo"}, "top": {"eV_against_the_top_on_the_structures_mesh": 0.0, "parting_Mo1–C2_Å": 2.96, "bonded": "Mo to 1 Mo and 3 Si; C to 1 Mo (×2); H to 1 Mo"}, "after": {"eV_against_the_top_on_the_structures_mesh": -0.8, "parting_Mo1–C2_Å": 3.95, "bonded": "Mo to 2 Mo and 2 Si; C to 1 Mo (×2); C to 1 Si; H to 1 Mo (×2)"}}, "at_the_top": {"bonds_to_the_slab_Å": {"Mo1–Si(s)": [2.37, 2.74, 3.04], "Mo1–Mo(s)": [2.63], "C4–Mo(s)": [2.57], "C6–Mo(s)": [2.44], "H22–Mo(s)": [1.89]}, "own_bonds_Å": {"C2–C4": 1.45, "C4–C6": 1.43, "C6–C8": 1.46, "C2–C10": 1.43, "C8–C10": 1.38, "Mo1–C12": 2.42, "Mo1–C14": 2.43, "C12–C14": 1.42, "Mo1–C16": 2.38, "C14–C16": 1.43, "Mo1–C18": 2.32, "C16–C18": 1.43, "Mo1–C20": 2.35, "C12–C20": 1.42, "C18–C20": 1.43, "Mo1–H22": 1.82}, "bader_charge_e": -0.46, "bader_charges_e": {"Mo1": 0.7, "C2": -0.14, "C4": -0.14, "C6": -0.17, "C8": -0.09, "C10": -0.04, "C12": -0.11, "C14": -0.12, "C16": -0.14, "C18": -0.14, "C20": -0.13}, "work_function_eV": {"clean": 4.45, "with_it": 3.98}, "d_band_centre_of_the_bonded_atoms_when_clean_eV": -0.11, "largest_move_of_a_slab_atom_Å": 0.32, "wavenumbers_cm-1": "118i 56 67 76 81 117 140 147 161 181 196 255 284 303 332 502 557 564 570 575 616 725 739 771 777 791 803 805 813 816 841 856 882 888 969 973 990 997 1030 1032 1049 1053 1090 1104 1231 1237 1250 1289 1321 1334 1352 1380 1403 1406 1413 1440 2967 3089 3100 3108 3120 3128 3132 3141 3143 3169", "structure_Å": "Mo1 0.00 0.00 1.88; C2 -2.61 -0.91 2.95; H3 -1.71 -1.19 3.49; C4 -3.51 -1.92 2.42; H5 -3.31 -2.99 2.54; C6 -4.82 -1.35 2.34; H7 -5.73 -1.94 2.50; C8 -4.70 0.03 2.77; H9 -5.52 0.74 2.83; C10 -3.39 0.27 3.17; H11 -3.02 1.24 3.49; C12 -0.33 0.93 4.09; H13 -1.28 0.89 4.61; C14 0.12 2.00 3.26; H15 -0.41 2.92 3.05; C16 1.43 1.66 2.81; H17 2.12 2.34 2.29; C18 1.77 0.37 3.34; H19 2.72 -0.15 3.19; C20 0.67 -0.07 4.13; H21 0.63 -1.01 4.68; H22 0.12 -1.82 1.84; Si(s) 2.41 -0.41 0.07; Si(s) -2.11 -0.46 0.19; Si(s) 0.30 1.10 -0.19; Mo(s) 0.18 -1.78 -0.05; Mo(s) -4.32 -1.77 -0.01"}}, "notes": ["Whatever has over nine atoms other than H is in a wider cell than the rest. Each energy is taken against its own cell's clean slab."], "run_times": ["a search for a fragment's poses with the learned potential PET-MAD (130 atoms): 1,520 s on 16 vCPUs (Intel Xeon).", "a search for a step's saddles with the learned potential PET-MAD (130 atoms): 1,691 s on 16 vCPUs (Intel Xeon).", "rev-vdW-DF2 search for a saddle and its ends in our DFT code, with the learned potential PET-MAD choosing the steps, 2 runs (130 atoms): 661 to 2,007 s each on 16 vCPUs (AMD EPYC).", "rev-vdW-DF2 relaxation of a slab in our DFT code (108 atoms): 53 s on 16 vCPUs (Intel Xeon).", "rev-vdW-DF2 single point on a slab in our DFT code, with a search for lower electronic states, 3 runs (108 to 130 atoms): 39 to 1,019 s each on 16 vCPUs (AMD EPYC, Intel Xeon).", "r²SCAN+rVV10 single point on a slab in our DFT code, with a search for lower electronic states, 2 runs (108 to 130 atoms): 594 to 669 s each on 16 vCPUs (Intel Xeon).", "optB88-vdW single point on a slab in our DFT code, with a search for lower electronic states, 2 runs (108 to 130 atoms): 76 to 102 s each on 16 vCPUs (AMD EPYC, Intel Xeon).", "RPBE single point on a slab in our DFT code, with a search for lower electronic states, 2 runs (108 to 130 atoms): 82 to 95 s each on 16 vCPUs (AMD EPYC, Intel Xeon).", "searches for saddles and their ends with a learned potential, and not DFT (130 atoms): 33 s on one shared H100.", "rev-vdW-DF2 force constants of an adsorbate by finite differences in our DFT code, 4 runs (130 atoms): 913 to 1,995 s each on 16 vCPUs (AMD EPYC, Intel Xeon)."]}